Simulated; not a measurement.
{"material": "amorphous Hf₃₉Zr₃₃Al₂₈ oxide", "family": "amorphous high-κ oxides", "design": {"base": "Hf", "second": "Al", "second_percent": 28, "third": "Zr", "third_percent": 33, "fourth": null, "fourth_percent": 0, "nitrogen": 0}, "nominal_atomic_percent": {"Al": 9.79, "Hf": 13.64, "O": 65.03, "Zr": 11.54}, "method": "One cell of this glass, which learned potentials quenched from the melt and DFT then relaxed. One cell's values scatter about the glass's. Springs kept the hot anions from pairing. So fast a quench leaves more disorder than a real glass has, and the composition may really crystallise or unmix. VASP then calculated the cells in r²SCAN+rVV10 at one k-point, without spin. A cell counts as relaxed if no force is over 0.15 eV/Å. A learned potential proposes how the ions follow a strain or a field, and directions in which it slides are pinned. That can leave one cell's modulus a fifth too high. The moduli are Voigt's averages, an upper bound. Neighbours are counted within 1.32 times the cation's usual distance to its three nearest anions, and their means are over the cations. The mean bond length averages each kind of bond's median. The formation energy is from the elements' crystals and molecules, whose runs had their own cutoff and k-meshes, with no correction. The electrons' responses are plain r²SCAN's. The spectrum is of independent electrons on a finer mesh, with the empty bands raised by HSE06's shift. Tauc's line is fitted where α is 30,000 to 200,000 per cm, and no gap is given where it ends well below the cells' lowest transitions. The index is at 633 nm, from ε∞ in a finite field, with that spectrum's dispersion.", "check_against_measurements": {"summary": "Against measurements on dense films and bulk glasses of oxides and oxynitrides, this method's mean error, and its root-mean-square error in a change, were: density 1% low and 5% (45 cases); Young's modulus 18% low and 21% (29 cases); index 1% high and 3% (34 cases); dielectric constant κ 3% low and 37% (76 cases); Tauc gap 13% low and 23% (31 cases, and 1 with no value). Over amorphous materials of all sorts, they were 1% high and 2% for 50 bond lengths, and 1% high and 13% for 53 coordination numbers. No formation energy or thermal conductivity was compared.", "properties": {"density": {"bar": "met", "least_change_taken_as_resolved": "12%"}, "Young's modulus": {"bar": "missed, with an error in a change of 21% (23% among films), against a bar of 11% and 64% for predicting no change", "least_change_taken_as_resolved": "26%"}, "refractive index": {"bar": "missed, with an error in a change of 4.1% among films, against a bar of 3.5% and 19% for predicting no change", "least_change_taken_as_resolved": "7%"}, "dielectric constant κ": {"bar": "missed, with an error in a change of 37% (45% among films), against a bar of 15% and 90% for predicting no change", "least_change_taken_as_resolved": "57%"}, "Tauc gap": {"bar": "missed, with an error in a change of 23%, against a bar of 9% and 39% for predicting no change", "least_change_taken_as_resolved": "26%"}, "mean bond length": {"bar": "missed, with an error in a change of 2.7% among films, against a bar of 2% and 22% for predicting no change", "least_change_taken_as_resolved": "4%"}, "mean coordination number": {"bar": "missed, with an error in a change of 13% (15% among films), against a bar of 10% and 69% for predicting no change", "least_change_taken_as_resolved": "17%"}}}, "known_limit": "In the comparison with measurements, five of nine films with much La or Zr had a calculated κ of 1.6 to 1.8 times the measured one, though two of LaLuO₃ had a third too little. So a rise in κ that comes from adding either may not be real.", "atoms_in_the_cell": {"Al": 10, "Hf": 14, "O": 67, "Zr": 12}, "density_g_per_cm3": 6.73, "youngs_modulus_gpa": 129.017, "mean_coordination": 6.0, "mean_bond_length_angstrom": 2.057, "formation_energy_ev_per_atom": -3.569, "static_dielectric_constant": 18.345, "refractive_index": 2.046, "tauc_gap_ev": 5.532, "bulk_modulus_gpa": 119.931, "shear_modulus_gpa": 48.844, "electronic_dielectric_constant": 4.068, "hse06_gap_between_levels_at_gamma_ev": 5.309, "failures": [], "structure_from_the_learned_potential": {"cubic_cell_side_angstrom": 10.713, "positions_angstrom": {"Al": [[10.168, 5.886, 8.259], [4.475, 1.163, 6.359], [3.162, 9.097, 5.789], [3.314, 5.192, 1.911], [6.968, 6.017, 8.907], [8.822, 9.342, 2.713], [7.502, 10.033, 8.805], [2.557, 2.274, 8.641], [6.131, 6.524, 0.966], [0.45, 8.054, 5.75]], "Hf": [[10.653, 6.372, 3.124], [7.376, 6.316, 3.869], [7.768, 1.172, 6.486], [8.693, 4.62, 1.21], [4.937, 6.371, 6.1], [7.87, 7.888, 6.766], [8.282, 1.343, 0.391], [4.487, 3.715, 4.104], [1.418, 8.32, 8.672], [0.976, 5.793, 0.206], [1.16, 2.828, 3.139], [6.036, 9.926, 0.797], [3.433, 8.327, 2.133], [1.049, 1.156, 6.274]], "O": [[4.888, 0.636, 1.99], [7.976, 10.101, 10.559], [2.385, 1.949, 1.784], [5.817, 9.669, 9.362], [2.458, 7.152, 9.913], [0.704, 8.058, 4.001], [7.794, 2.704, 4.953], [4.511, 6.525, 1.941], [3.778, 6.287, 7.819], [0.336, 4.357, 1.819], [1.894, 9.679, 1.579], [8.111, 3.308, 10.197], [9.923, 9.134, 1.358], [5.856, 1.735, 7.227], [7.383, 9.939, 7.018], [10.113, 2.82, 4.078], [6.977, 5.401, 2.025], [10.147, 1.62, 10.398], [2.999, 1.351, 7.196], [8.021, 1.103, 8.727], [5.379, 8.973, 2.687], [3.195, 8.899, 7.816], [9.903, 6.408, 1.149], [4.573, 1.826, 4.698], [9.779, 1.191, 6.308], [1.47, 3.069, 5.592], [8.329, 2.659, 1.949], [4.547, 10.202, 5.84], [5.737, 5.192, 4.503], [8.476, 6.16, 7.985], [3.447, 7.392, 5.429], [7.722, 0.019, 2.16], [9.568, 8.394, 6.124], [7.012, 8.092, 0.983], [2.678, 4.314, 3.377], [1.906, 6.587, 1.993], [3.785, 4.564, 5.843], [9.67, 10.295, 3.933], [8.751, 7.686, 3.302], [10.48, 4.422, 7.201], [6.425, 7.622, 5.237], [0.831, 6.898, 7.15], [0.754, 9.862, 9.601], [0.067, 1.058, 2.192], [10.621, 7.118, 9.553], [7.774, 6.035, 10.503], [2.377, 4.04, 8.243], [1.409, 9.589, 6.09], [4.632, 3.72, 1.983], [10.464, 4.621, 9.698], [2.779, 4.691, 0.275], [0.412, 5.468, 4.861], [3.108, 9.467, 3.862], [4.241, 8.916, 0.374], [8.218, 5.824, 5.591], [6.198, 1.443, 10.701], [5.278, 6.388, 10.125], [5.986, 4.604, 8.465], [1.602, 1.011, 4.32], [4.402, 2.898, 9.475], [9.008, 5.07, 3.334], [7.049, 0.377, 4.645], [8.39, 8.491, 8.789], [0.815, 1.947, 8.193], [6.075, 7.244, 7.821], [8.218, 3.166, 7.403], [2.653, 1.304, 10.124]], "Zr": [[1.806, 4.847, 6.334], [0.976, 10.103, 3.353], [1.055, 0.495, 0.378], [9.8, 2.876, 8.7], [8.706, 1.441, 3.576], [6.474, 2.684, 8.921], [5.255, 10.551, 3.895], [4.121, 2.112, 0.813], [3.953, 4.939, 9.238], [9.23, 4.119, 5.482], [8.919, 8.038, 10.691], [4.522, 8.121, 9.112]]}}, "structure_relaxed_by_dft": {"cubic_cell_side_angstrom": 10.679, "positions_angstrom": {"Al": [[10.129, 5.841, 8.239], [4.467, 1.137, 6.34], [3.15, 9.055, 5.772], [3.318, 5.164, 1.921], [6.941, 6.007, 8.877], [8.792, 9.326, 2.715], [7.494, 9.997, 8.766], [2.576, 2.266, 8.629], [6.119, 6.51, 0.954], [0.46, 8.018, 5.73]], "Hf": [[10.605, 6.361, 3.114], [7.33, 6.312, 3.826], [7.734, 1.17, 6.457], [8.678, 4.601, 1.19], [4.921, 6.346, 6.076], [7.852, 7.841, 6.725], [8.258, 1.341, 0.391], [4.497, 3.691, 4.11], [1.397, 8.281, 8.633], [0.979, 5.759, 0.203], [1.16, 2.836, 3.156], [6.015, 9.896, 0.782], [3.407, 8.29, 2.126], [1.062, 1.165, 6.265]], "O": [[4.86, 0.618, 1.981], [7.98, 10.067, 10.517], [2.359, 1.962, 1.782], [5.814, 9.646, 9.322], [2.444, 7.121, 9.88], [0.701, 8.038, 3.985], [7.742, 2.709, 4.927], [4.509, 6.499, 1.935], [3.76, 6.283, 7.794], [0.32, 4.343, 1.818], [1.899, 9.652, 1.57], [8.083, 3.3, 10.159], [9.922, 9.124, 1.381], [5.839, 1.72, 7.203], [7.375, 9.906, 6.985], [10.076, 2.821, 4.087], [6.952, 5.372, 2.0], [10.112, 1.622, 10.351], [2.997, 1.341, 7.177], [7.998, 1.102, 8.696], [5.361, 8.928, 2.665], [3.174, 8.871, 7.78], [9.878, 6.396, 1.145], [4.56, 1.799, 4.685], [9.752, 1.261, 6.353], [1.484, 3.064, 5.563], [8.298, 2.665, 1.941], [4.545, 10.143, 5.833], [5.748, 5.162, 4.502], [8.443, 6.115, 7.945], [3.396, 7.338, 5.406], [7.693, 0.018, 2.144], [9.565, 8.39, 6.141], [7.002, 8.071, 0.986], [2.677, 4.312, 3.395], [1.906, 6.562, 1.994], [3.801, 4.534, 5.845], [9.631, 10.277, 3.943], [8.725, 7.673, 3.289], [10.444, 4.395, 7.169], [6.382, 7.616, 5.193], [0.833, 6.852, 7.125], [0.707, 9.815, 9.562], [0.042, 1.062, 2.184], [10.58, 7.082, 9.517], [7.761, 6.026, 10.461], [2.369, 4.036, 8.217], [1.405, 9.564, 6.067], [4.619, 3.702, 1.998], [10.432, 4.589, 9.667], [2.781, 4.665, 0.288], [0.408, 5.457, 4.844], [3.093, 9.429, 3.858], [4.224, 8.876, 0.361], [8.209, 5.871, 5.558], [6.178, 1.432, 10.667], [5.277, 6.382, 10.082], [5.952, 4.598, 8.442], [1.584, 1.012, 4.301], [4.365, 2.879, 9.433], [8.964, 5.058, 3.323], [7.035, 0.378, 4.622], [8.342, 8.434, 8.759], [0.84, 1.943, 8.182], [6.056, 7.218, 7.773], [8.146, 3.177, 7.38], [2.649, 1.268, 10.098]], "Zr": [[1.813, 4.854, 6.306], [0.959, 10.07, 3.342], [1.033, 0.485, 0.375], [9.761, 2.829, 8.638], [8.673, 1.45, 3.556], [6.449, 2.681, 8.889], [5.242, 10.488, 3.885], [4.098, 2.096, 0.818], [3.934, 4.93, 9.208], [9.176, 4.123, 5.464], [8.906, 8.021, 10.658], [4.504, 8.11, 9.08]]}}, "run_times": ["melt and quench on the learned potential PET-MAD-S 1.6 (with VASP's single points, to correct its pressure), 6 runs (100 to 103 atoms): 5,882 to 8,952 s each on 4 vCPUs (AMD EPYC).", "r²SCAN+rVV10 relaxation in VASP, 6 runs (100 to 103 atoms): 322 to 648 s each on 16 vCPUs (AMD EPYC, Intel Xeon).", "r²SCAN response to a field in VASP, 4 runs (100 to 103 atoms): 1,632 to 1,844 s each on 16 vCPUs (AMD EPYC).", "r²SCAN+rVV10 force constants in VASP, 4 runs (100 to 103 atoms): 478 to 656 s each on 16 vCPUs (AMD EPYC).", "r²SCAN+rVV10 elastic constants in VASP, 6 runs (100 to 103 atoms): 503 to 2,338 s each on 16 vCPUs (AMD EPYC).", "HSE06 levels in VASP, 4 runs (100 to 103 atoms): 171 to 383 s each on 16 vCPUs (AMD EPYC, Intel Xeon).", "r²SCAN optical spectrum in VASP, 4 runs (100 to 103 atoms): 631 to 853 s each on 16 vCPUs (AMD EPYC, Intel Xeon)."]}